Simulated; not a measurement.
{"formula": "Ge11Si18As3", "space_group": "P1", "property": "vacancy", "of": {"defect": "Ge vacancy", "site": ["Ge", "1a", 0.9008, 0.3194, 0.308], "ends_as": "As on Ge's site beside a vacancy of As", "charge": 0}, "method": {"name": "r²SCAN supercell, relaxed in a fixed cell", "program": "dft", "known_error": "In 25 pure metals the vacancy's energy was 0.3 eV from the measured one on average and up to 1.1 eV off; no alloy or metallic compound was checked, and of magnetic compounds only two oxides, whose O vacancies were 0.3 and 0.9 eV too high."}, "notes": ["It is in a supercell of 64 atoms that repeats every 11.1 Å.", "Its cell was run without spin, so no moment was looked for.", "An element's sites are numbered in the order in which the structure lists them."], "structure": {"cell": {"a": 6.782, "b": 10.354, "c": 10.507, "alpha": 99.62, "beta": 103.78, "gamma": 101.62}, "sites": [["Ge", "1a", 0, 0, 0], ["Ge", "1a", -0.0027, 0.2534, 0.749], ["Ge", "1a", -0.0005, 0.6239, 0.8757], ["Ge", "1a", 0.3708, 0.5566, 0.5585], ["Ge", "1a", 0.3818, 0.0739, 0.054], ["Ge", "1a", 0.3807, 0.3176, 0.8161], ["Ge", "1a", 0.5011, 0.7502, 0.7556], ["Ge", "1a", 0.8527, 0.0557, 0.5627], ["Ge", "1a", 0.8748, 0.1917, 0.9375], ["Ge", "1a", 0.8898, 0.9359, 0.1939], ["Ge", "1a", 0.9008, 0.3194, 0.308], ["Si", "1a", -0.0077, 0.8709, 0.6268], ["Si", "1a", -0.0013, 0.7425, 0.2554], ["Si", "1a", 0.0201, 0.3816, 0.1241], ["Si", "1a", 0.3626, 0.9316, 0.6905], ["Si", "1a", 0.3663, 0.8069, 0.321], ["Si", "1a", 0.3787, 0.6856, 0.9374], ["Si", "1a", 0.3894, 0.4486, 0.1783], ["Si", "1a", 0.4776, 0.9869, 0.5115], ["Si", "1a", 0.4998, 0.1243, 0.8683], ["Si", "1a", 0.4957, 0.3704, 0.6292], ["Si", "1a", 0.5018, 0.6239, 0.3748], ["Si", "1a", 0.5131, 0.5087, 0.0036], ["Si", "1a", 0.8671, 0.436, 0.6803], ["Si", "1a", 0.8731, 0.6863, 0.4384], ["Si", "1a", 0.8766, 0.8118, 0.8106], ["Si", "1a", 0.8821, 0.5627, 0.0646], ["Si", "1a", 0.9824, 0.1221, 0.3848], ["Si", "1a", 0.9942, 0.5018, 0.5018], ["As", "1a", 0.3499, 0.1709, 0.4544], ["As", "1a", 0.4969, 0.8759, 0.1325], ["As", "1a", 0.5182, 0.2666, 0.2459]], "relaxed_in": "r²SCAN", "starting_structure": "a calculated one from the Open Quantum Materials Database"}, "values": {"formation_energy_with_its_atom_put_in_its_element_eV": -0.66, "the_same_with_no_atom_moved_eV": 2.56, "element_as": "Ge (space group Fd-3m)", "change_of_net_moment_muB": null}, "ground_state": {"method": "r²SCAN", "program": "dft", "energy_above_hull_meV_per_atom": 87, "magnetic_order": "none"}, "notes_on_the_results": {"notes": ["Of the sites that DFT relaxed, the cheapest is Ge11. Since its energy is below zero, the perfect crystal would give up some Ge to the element.", "Relaxing moves the nearest atoms: 3 Si by 0.02 to 0.12 Å inwards; 1 As by 2.15 Å inwards. One As atom moves into the empty site and leaves its own, so the defect is an antisite beside a vacancy of As. The distances that shorten by 0.4 Å or more, to under 3.6 Å, are 2 As–Si from 3.80 to 2.41 Å, 1 As–Si from 3.95 to 2.45 Å, 1 Ge–Si from 3.87 to 2.90 Å and 1 As–Ge from 4.23 to 3.31 Å.", "A learned potential (PET-OMat) gave DFT its first guesses, and found no other low minimum by pushing the atoms around this vacancy. From the undistorted crystal, DFT reached the same energy. Also relaxed: Ge5, 0.06 eV higher (its largest move is As's 1.04 Å and its shortest new contact is As–Si at 2.62 Å); Ge3 from its first guess, 0.07 eV higher (its largest move is Si's 2.43 Å and its shortest new contact is Si–Si at 2.39 Å); Ge8 from its first guess, 0.61 eV higher (its largest move is Si's 2.41 Å and its shortest new contact is Si–Si at 2.34 Å); Ge6, 0.67 eV higher; Ge4, 0.67 eV higher; Ge8 from the undistorted crystal, 0.95 eV higher; Ge10 from its first guess, 1.16 eV higher; Ge10 from the undistorted crystal, 1.58 eV higher; Ge3 from the undistorted crystal, 1.70 eV higher. Part of that comparison is only on the relaxation's coarser k-points. Ge1 doesn't count, since on relaxing a neighbour moves into the vacancy. Further sites were relaxed only with that potential, which puts Ge9, Ge2 and Ge7 higher, though it can misrank them."]}, "run_times": {"this_property": ["The learned potential PET-OMat, relaxations of a supercell with a vacancy (63 atoms, 11 defect positions): 2.0 min on 16 vCPUs (AMD EPYC).", "r²SCAN relaxation in a fixed cell, 17 runs (12 k-points): from 70 s (63 atoms, 5 steps) to 4.8 min (63 atoms, 21 steps) on 16 vCPUs (Intel Xeon), summing to 38 min.", "r²SCAN single point, 13 runs: from 34 s (63 atoms, 12 k-points) to 6.3 min (32 atoms, 300 k-points) on 16 vCPUs (Intel Xeon), summing to 28 min.", "Together these used 18 vCPU-hours.", "Its runs, timed or not, include those on the perfect crystal, but not any shared ones behind its element's energy."]}}